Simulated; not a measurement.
{"formula": "LiSr3PtO6", "space_group": "R-3c", "property": "electric field gradients and quadrupole couplings", "method": {"name": "r²SCAN", "program": "dft", "known_error": "In our tests on 74 crystals, none a known magnet or with a U, 83 quadrupole couplings lay typically 10% from the measured ones, but small ones can be far off, and in four salts with nearly degenerate d orbitals Fe's Mössbauer splittings were mostly 1.6 to 3 times too large."}, "notes": ["The gradients are for atoms at rest. Vzz is the tensor's principal value of largest size. A coupling is the size of eQVzz/h, for the isotope's tabulated quadrupole moment Q (Stone, IAEA, INDC(NDS)-0833, 2021).", "Spin–orbit coupling is left out, which can move the gradients at and beside Pt. In our tests it moved some heavy elements' by next to nothing, and Bi's in Bi₂Se₃ by over half.", "The gradients are those of the magnetic state, whose order, uneven filling of the orbitals or slight distortion can give a site a gradient or an asymmetry that the structure's symmetry forbids. Where it makes a site's atoms differ, the largest is given. An NQR line leaves out the hyperfine field of that order, which would split it.", "The remaining notes are on the crystal's structure and ground state.", "Without a U, r²SCAN can turn an insulating oxide or halide with moments into a metal.", "The magnetic orders were compared without spin–orbit coupling, which is strong on Pt, and can change which is lowest.", "r²SCAN can give a metal moments that are too large, or that the real one lacks, and can choose the wrong order."], "caution": "Some of these results are doubtful; see the notes after them.", "values": {"sites": {"Li": {"Vzz_1e21_V_per_m2": -0.06, "asymmetry": 0.0, "Vzz_axis": "along c", "isotope": "7Li", "quadrupole_coupling_size_MHz": 0.056, "highest_NQR_line_MHz": 0.028}, "Sr": {"Vzz_1e21_V_per_m2": 4.04, "asymmetry": 0.94, "isotope": "87Sr", "quadrupole_coupling_size_MHz": 29.8, "highest_NQR_line_MHz": 4.59}, "Pt": {"Vzz_1e21_V_per_m2": null}, "O": {"Vzz_1e21_V_per_m2": 10.7, "asymmetry": 0.04, "isotope": "17O", "quadrupole_coupling_size_MHz": 6.63, "highest_NQR_line_MHz": 1.99}}}, "structure": {"cell": {"a": 9.626, "c": 11.153}, "sites": [["Li", "6a", 0, 0, 0.25], ["Sr", "18e", 0.36, 0, 0.25], ["Pt", "6b", 0, 0, 0], ["O", "36f", 0.0215, 0.1756, 0.3932]], "relaxed_in": "r²SCAN", "starting_structure": "a guess, made by putting other elements into another crystal's structure, and relaxing or resizing it with learned potentials"}, "ground_state": {"method": "r²SCAN", "program": "dft", "energy_above_hull_meV_per_atom": 0, "magnetic_order": "ferromagnetic"}, "notes_on_the_results": {"notes": ["In 10²¹ V/m², Vzz comes out as −2.28 (asymmetry 0.00) at Pt. That isn't given as a value, since it's what is left of large parts that cancel, on which our codes have disagreed.", "At Sr and O, a coarser mesh of k-points may change the gradient by up to a quarter, or by 0.04 × 10²¹ V/m² where it is small.", "Where the asymmetry is near 1, Vzz's sign and axis say little.", "The remaining notes are on the crystal's structure and ground state.", "The Pt ions lie on a symmetry axis and, by a rough count from the net moment, may have their d level partly filled. Uniform strains that split it led to no clearly lower state, but no run started from a Jahn–Teller distortion that alternates from ion to ion. So r²SCAN could have missed a gap that needs such a distortion, or an order of the orbitals or charges.", "The ground state's Fermi level lies about 0.3 eV below a gap of about 2.9 eV, with 2 holes between them for every 22 atoms.", "Spin–orbit coupling takes the ground state's largest spin moment from 0.32 to 0.19 μB."]}, "run_times": {"this_property": ["r²SCAN single point with electric field gradients, 2 runs (22 atoms, spin-polarised): 39 s (275 k-points) and 65 s (686 k-points) on 16 vCPUs (Intel Xeon)."]}}